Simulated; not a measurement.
{"formula": "Mn2CoNi2PtAl2", "space_group": "P-4m2", "property": "optical response and colour of a metal", "method": {"name": "r²SCAN", "program": "dft", "known_error": "In our tests on 21 metals, its reflectance near 633 nm missed the measured one by 4 percentage points in the median, but by 19 to 28 in copper, TiN and AuAl₂, and in an earlier test by 38 in VN."}, "notes": ["The spectrum is that of independent particles, without local fields or spin–orbit coupling. The free electrons' damping isn't calculated, but taken as 0.1 eV. The transitions between bands are smeared by 0.1 eV, and their lifetimes, which would smooth peaks and dips, are left out.", "A reflectance is a flat surface's at normal incidence, and the colour is that of its mirror reflection in daylight. They and ε are means over polarisations. The film is free-standing and has that mean ε, and the sunlight is AM1.5G. The sphere is far smaller than the wavelength, and a value for a range is a mean over photon energy. The dip is the lowest clear local minimum from 390 to 750 nm, and its place is only rough.", "These are the figures of the magnetic order that is given, and can change much with that order. The plasma energy and colour can be far off if the moments are false.", "The lowest plasmon is taken as the first energy at which ε₁ rises through zero with an ε₂ under 2, or under 5 if that zero is sharp. The strongest peak of energy loss can lie far higher. Over 8 eV ε₁ often grazes zero, so the plasmon can be many eV wide, and another zero could have counted. Its energy hasn't been tested against measurement.", "The remaining notes are on the crystal's structure and ground state.", "r²SCAN puts the magnetic metals Cr, Fe and Co too low in energy beside many of their compounds, so one that has been made can seem unstable, most of all where that element is among its competing phases.", "r²SCAN can give a metal moments that are too large, or that the real one lacks, and can choose the wrong order."], "values": {"unscreened_plasma_energy_of_free_electrons_eV": 5.78, "least_unscreened_plasma_energy_over_polarisations_eV": 5.54, "polarisation_of_plasmon_and_onset": "along c", "lowest_plasmon_eV": 16.54, "interband_onset_eV": null, "reflectance_percent": {"450 nm": 39, "550 nm": 48, "633 nm": 44, "650 nm": 44}, "permittivity_at_633_nm": {"ε1": 2.0, "ε2": 13}, "dip_in_reflectance": {"wavelength_nm": 420, "reflectance_percent": 38}, "interband_ε2": {"0.5 eV": 34, "0.75 eV": 16, "1 eV": 11, "1.25 eV": 9.6, "1.5 eV": 9.3, "2 eV": 13, "3 eV": 10, "5 eV": 7.6}, "colour_CIELAB": {"L*": 74, "a*": -4, "b*": 7, "C*": 8}, "sunlight_absorbed_by_an_opaque_piece_percent": 43, "daylight_through_a_10_nm_film_percent": 32, "width_of_hyperbolic_range_eV": 0.0, "absorption_of_a_small_sphere_in_water_um2_per_um3": {"400 to 700 nm": 18, "700 to 1350 nm": 9.3}, "mean_interband_ε2_from_800_to_2500_nm": 14}, "structure": {"cell": {"a": 4.088, "c": 6.059}, "sites": [["Mn", "2g", 0, 0.5, 0.2332], ["Co", "1a", 0, 0, 0], ["Ni", "1b", 0.5, 0.5, 0], ["Ni", "1d", 0, 0, 0.5], ["Pt", "1c", 0.5, 0.5, 0.5], ["Al", "2g", 0, 0.5, 0.7611]], "relaxed_in": "r²SCAN", "starting_structure": "a calculated one from the Open Quantum Materials Database"}, "ground_state": {"method": "r²SCAN", "program": "dft", "energy_above_hull_meV_per_atom": 6, "magnetic_order": "ferromagnetic"}, "notes_on_the_results": {"notes": ["The free electrons' plasma energy is 5.78 eV (5.5 across c and 6.2 along c). The plasmon is given for light polarised along c, where the crystal conducts best. That polarisation's ε₁ first rises through zero at 1.78 eV, but with an ε₂ of 9.4 that is too damped to count as a plasmon. The lowest zero that is sharp, or has little loss, is the plasmon at 16.54 eV.", "Up to 8 eV, the mean ε₂ of the transitions between bands has local peaks of 14 at 2.2 eV and 13 at 3.5 eV. For light polarised along c, the ε₂ of the transitions between bands is already over 1 at 0.3 eV, the lowest energy that is looked at, so no onset is given. A clear window, in which it stays under 1 just above the plasmon, is looked for only where the plasmon lies under 5 eV.", "At 633 nm, depending on the polarisation, it reflects 46% across c and 40% along c, a contrast of 7 points by the unrounded values.", "Between 0.5 and 5 eV, a small sphere of it in water absorbs with its most prominent peak at 1.56 eV, where its cross-section for each volume is 16 μm² per μm³ and ε is −4.6 + 7.6i for the polarisation that absorbs most. By 5 eV that cross-section has risen further, to 65. The sphere's plasmon needs ε₁ near −3.5 and a small ε₂.", "From 6.89 eV to 7.08 eV, ε₁ is negative for one polarisation and positive for another, and that is the widest of several such stretches. But to count as hyperbolic it has to be larger in size than ε₂ in both, and no such range is 0.05 eV wide. Within that stretch it comes nearest at 7.00 eV, where ε is 0.22 + 6.7i across c and −0.23 + 6.7i along c."]}, "run_times": {"this_property": ["r²SCAN single point with independent-particle optics (8 atoms, 864 k-points, 125 bands, k·p interpolation between the k-points, spin-polarised): 3.5 min on 4 vCPUs (AMD EPYC)."]}}